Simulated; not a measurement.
{"formula": "Ca5Sn2", "space_group": "Cccm", "property": "plasma frequency and Fermi velocity", "method": {"name": "r²SCAN", "program": "The DFT code and BoltzTraP2 26.3.1", "known_error": "In our tests on 28 metals, its plasma frequencies missed the measured ones by 13% in the median and were mostly too high, most of all in the magnets Fe and FeSn, at 1.7 and 2.6 times the measured."}, "notes": ["BoltzTraP2 interpolated the bands from 218 irreducible k-points. The sums over the Fermi surface are at 300 K, without spin–orbit coupling. The plasma frequency is Drude's, unscreened. All electrons are taken to have one mean free path λ, which isn't calculated. Correlations that make electrons heavier are left out."], "caution": "Some of these results are doubtful; see the notes after them.", "structure": {"cell": {"a": 7.682, "b": 16.65, "c": 7.121}, "sites": [["Ca", "4a", 0, 0, 0.25], ["Ca", "8h", 0, 0.2344, 0.25], ["Ca", "8l", 0.1541, 0.4126, 0], ["Sn", "8l", 0.2508, 0.6116, 0]], "relaxed_in": "r²SCAN", "starting_structure": "a calculated one from the Alexandria database"}, "values": {"plasma_frequency_eV": 0.52, "rms_fermi_velocity_1e5_m_per_s": 1.58, "resistivity_times_mean_free_path_1e-16_ohm_m2": 332, "lowest_plasma_frequency_eV": 0.49, "highest_plasma_frequency_eV": 0.56, "resistivity_times_mean_free_path_along_best_axis_1e-16_ohm_m2": 284, "resistivity_times_mean_free_path_along_worst_axis_1e-16_ohm_m2": 366}, "ground_state": {"method": "r²SCAN", "program": "dft", "energy_above_hull_meV_per_atom": 50, "magnetic_order": "none"}, "notes_on_the_results": {"notes": ["The plasma frequency is 0.56 eV along b, 0.50 along c and 0.49 along a, with a root mean square of 0.52. On their own k-mesh, these sums have 0.13 states per eV and atom at the Fermi level.", "The resistivity times λ is 284 × 10⁻¹⁶ Ω m² along b, 358 along a and 366 along c, with a harmonic mean of 332.", "In this method it has few carriers, whose number rests on a slight overlap of the bands, so these figures are only rough.", "The remaining notes are on the crystal's structure and ground state.", "The ground state's bands, in r²SCAN, touch or overlap only slightly, and that functional can close a real gap."]}, "run_times": {"this_property": ["r²SCAN single point with band energies, 5 runs (14 atoms, 90 k-points): from 12 s (bands at 36 k-points) to 30 s (bands at 320 k-points) on 16 vCPUs (AMD EPYC), summing to 1.8 min.", "BoltzTraP2, band interpolation and Boltzmann transport, 3 runs (14 atoms, 6 bands): from 2 s (36 irreducible k-points) to 2 s (218 irreducible k-points) on 4 vCPUs, summing to 6 s.", "Together these used 29 vCPU-minutes."]}}